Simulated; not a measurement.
{"formula": "C2H14Mn2N2O10P2", "space_group": "P1", "property": "effective masses", "method": {"name": "r²SCAN+U+rVV10 without spin–orbit coupling or phonons, as the bare bands' conductivity masses, averaged over each edge's carriers at 300 K", "program": "The DFT code and BoltzTraP2 26.3.1"}, "notes": ["A carrier's mass is the harmonic mean over directions.", "The distance to the next band is the least at one k-point, among the states within 0.1 eV of the edge.", "A density-of-states mass is that of one band with both spins which would hold as many carriers.", "The moments are held in their order, which a real crystal may have lost at 300 K. Another order, even of nearly the same energy, can halve or double a heavy mass.", "Values are capped at 50 mₑ. A heavier mass is only rough, and the interpolation's noise can make it far too light.", "These masses can depend strongly on the U, and with the same U two codes differed by a quarter in one of our tests. Real carriers in such a crystal may hop as small polarons, which are left out.", "Coordinates of k are in the reciprocal axes of the conventional cell.", "The remaining notes are on the crystal's structure and ground state.", "In our tests on oxides of divalent Mn or Ni, the gap in r²SCAN with a U was mostly too narrow, by up to 1.8 eV.", "r²SCAN+U+rVV10 can choose the wrong magnetic order, or give one to a crystal that really has none."], "caution": "Some of these results are doubtful; see the notes after them.", "values": {"electron_mass_mₑ": 0.73, "electron_masses_by_direction_mₑ": {"at 29° from [110]": 0.59, "at 23° from [1−10]": 0.65, "at 5° from [011]": 1.1}, "electron_mass_within_layers_mₑ": 0.67, "electron_density_of_states_mass_mₑ": 0.74, "effective_density_of_conduction_states_at_300_K_per_cm3": 1.6e+19, "conduction_bottom_at": "Γ", "distance_to_the_next_conduction_band_of_its_spin_eV": 0.96, "distance_to_the_conduction_bottom_of_the_other_spin_eV": 0.0, "hole_mass_mₑ": 39, "hole_masses_by_direction_mₑ": {"at 3° from a": 17, "at 9° from b": "over 50", "at 2° from the normal to the ab plane": "over 50"}, "hole_mass_within_layers_mₑ": 27, "hole_density_of_states_mass_mₑ": 14, "effective_density_of_valence_states_at_300_K_per_cm3": 1.3e+21, "valence_top_at": "zone-boundary point k = (0, 0.5, 0)", "distance_to_the_next_valence_band_of_its_spin_eV": 0.21, "distance_to_the_valence_top_of_the_other_spin_eV": 0.03}, "structure": {"cell": {"a": 4.886, "b": 5.759, "c": 9.879, "alpha": 77.82, "beta": 87.87, "gamma": 85.13}, "sites": [["N", "1a", 0, 0, 0], ["N", "1a", 0.4366, 0.487, 0.9043], ["H", "1a", 0.06, 0.4513, 0.281], ["H", "1a", 0.1515, 0.0295, 0.0651], ["H", "1a", 0.2885, 0.4648, 0.8372], ["H", "1a", 0.4391, 0.0925, 0.6361], ["H", "1a", 0.4407, 0.3413, 0.9892], ["H", "1a", 0.453, 0.6863, 0.0588], ["H", "1a", 0.4763, 0.8533, 0.8857], ["H", "1a", 0.5528, 0.8353, 0.6187], ["H", "1a", 0.6279, 0.4757, 0.8531], ["H", "1a", 0.8102, 1.0078, 0.0505], ["H", "1a", 0.9563, 0.7199, 0.2761], ["H", "1a", 0.9631, 0.6326, 0.0238], ["H", "1a", 0.9907, 0.1434, 0.9136], ["H", "1a", 0.9896, 0.7927, 0.8489], ["Mn", "1a", 0.0677, 0.9798, 0.4753], ["Mn", "1a", 0.5675, 0.4937, 0.4297], ["C", "1a", 0.0657, 0.7725, 0.9536], ["C", "1a", 0.3742, 0.7113, 0.9543], ["P", "1a", 0.5118, 0.0617, 0.2702], ["P", "1a", 0.9946, 0.4323, 0.634], ["O", "1a", 0.3051, 0.4273, 0.6077], ["O", "1a", 0.3602, 0.2651, 0.3323], ["O", "1a", 0.3764, 0.8314, 0.3441], ["O", "1a", 0.3859, 0.9317, 0.6387], ["O", "1a", 0.4677, 0.1018, 0.1133], ["O", "1a", 0.8192, 0.0399, 0.2979], ["O", "1a", 0.8501, 0.6786, 0.566], ["O", "1a", 0.866, 0.2495, 0.5646], ["O", "1a", 0.8974, 0.5665, 0.2661], ["O", "1a", 0.9373, 0.3821, 0.7911]], "relaxed_in": "r²SCAN+U+rVV10 (U = 1.7 eV on Mn)", "starting_structure": "a measured one from the Crystallography Open Database"}, "ground_state": {"method": "r²SCAN+U+rVV10", "program": "dft", "energy_above_hull_meV_per_atom": 42, "magnetic_order": "ferrimagnetic"}, "notes_on_the_results": {"notes": ["The valence band comes within 0.02 eV of its top at Γ too.", "Holes, whose edge lies at the zone-boundary point k = (0, 0.5, 0): 16.7 mₑ at 3° from a, 67 at 9° from b and 820 at 2° from the normal to the ab plane, with a harmonic mean of 39.4. Within the layers the mass runs from 16.7 mₑ at 3° from a to 67 at 8° from b, with a harmonic mean of 26.7, or 25.0 with the heavier counted as 50. Their band comes within 0.02 eV of that edge at Γ, where the gap counts as direct. Their density-of-states mass, that of one band with both spins which would hold as many carriers as all their valleys do, is 13.8 mₑ. At the edge's own wavevector, the next band of its spin lies 0.49 eV lower. Among the states within 0.1 eV of the edge, that vertical distance falls to about 0.21 eV. The other spin's edge lies about 0.03 eV lower.", "The remaining notes are on the crystal's structure and ground state.", "Its opposed Mn moments are equal, as in an antiferromagnet, and it counts as ferrimagnetic only because no symmetry relates their sites."], "on_the_method": {"known_error": "We have no test on magnets or on bands as narrow as its holes', whose masses depend strongly on the functional and the U, and whose real carriers often hop as small polarons."}}, "run_times": {"this_property": ["r²SCAN+U+rVV10 single point with band energies, 5 runs (32 atoms, 168 k-points, spin-polarised): from 73 s (bands at 106 k-points) to 1.8 min (bands at 320 k-points) on 16 vCPUs (AMD EPYC), summing to 7.0 min.", "BoltzTraP2, band interpolation and Boltzmann transport (32 atoms, 6 bands, 534 irreducible k-points): 7 s on 4 vCPUs (Intel Xeon).", "Together these used 1.9 vCPU-hours."]}}